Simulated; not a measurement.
{"formula": "Ti2MnAu", "space_group": "P4/mmm", "property": "Bader charges", "method": {"name": "r²SCAN, with Bader's analysis of the density", "program": "our DFT code", "known_error": "In our tests on over 100 crystals, our DFT code's and VASP's mean charges of an element differed by 0.01 e in the median, and by about 0.3 e at most, in perchlorates, where our DFT code's match a calculation with all the electrons."}, "notes": ["A Bader charge is not an oxidation state: in a salt it's usually smaller, and in an alloy it also counts how the atoms share the space.", "Our own script averages the atoms' charges, and gives any maximum of the density on a bond between two like atoms of a non-metal or metalloid to those atoms.", "Electrons between the atoms, as in an electride, count as an atom's unless the density has a maximum there.", "The values leave out spin–orbit coupling.", "The remaining notes are on the crystal's structure and ground state.", "r²SCAN can give a metal moments that are too large, or that the real one lacks, and can choose the wrong order."], "values": {"mean_charges_e": {"Ti": 1.11, "Mn": -0.87, "Au": -1.36}, "mean_basin_volumes_Å3": {"Ti": 11.7, "Mn": 18.4, "Au": 23.1}}, "structure": {"cell": {"a": 2.986, "c": 7.286}, "sites": [["Ti", "2g", 0, 0, 0.2377], ["Mn", "1c", 0.5, 0.5, 0], ["Au", "1d", 0.5, 0.5, 0.5]], "relaxed_in": "r²SCAN", "starting_structure": "a calculated one from the Open Quantum Materials Database"}, "ground_state": {"method": "r²SCAN", "program": "our DFT code", "energy_above_hull_meV_per_atom": 48, "magnetic_order": "antiferromagnetic"}, "run_times": {"this_property": ["Our DFT code, r²SCAN single point with Bader charges (8 atoms, 768 k-points, spin-polarised): 53 s on 4 vCPUs (AMD EPYC)."]}}